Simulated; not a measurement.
{"formula": "La3Pd12Ga", "space_group": "P4/mmm", "property": "relaxed structure and formation energy", "method": {"name": "r²SCAN", "program": "dft", "known_error": "On alloys and other crystals with few anions or none in our tests, it missed measured formation enthalpies by 0.05 eV per atom and volumes by 1.5% on average. Its competing phases and elements may have used any of our builds. Put on one zero, their energies agreed within 0.13 meV per atom in nine of ten, but about one magnetic run in fifty ended in another state."}, "notes": ["A learned potential took the relaxation's first steps, and DFT finished it. No distortion of lower symmetry was looked for, except any that an order of spins or orbitals brings, so the crystal may be unstable against one.", "The hull is built from a list of measured and predicted phases of these elements, in the same method. Most of those were relaxed by a learned potential and then loosely by DFT, which in a few left the potential's cell as it was.", "In our tests the cohesive energies of 22 transition metals missed by 0.4 eV per atom on average, and a compound carries its elements' errors in proportion.", "The states at the Fermi level are averaged over about 0.1 eV.", "A label such as La1 counts that element's sites, in the structure's order.", "The formation energy is relative to double hcp La, fcc Pd (ferromagnetic in r²SCAN, unlike the real metal; the moments lower that metal by about 10 meV per Pd atom) and α-Ga.", "Our list of phases has no other structure of this formula, so none was compared."], "values": {"formation_energy_eV_per_atom": -0.719, "energy_above_hull_meV_per_atom": 34, "cohesive_energy_eV_per_atom": 4.71, "band_gap_eV": 0.0, "states_at_fermi_level_per_eV_per_atom": 0.35, "unenhanced_sommerfeld_coefficient_mJ_per_K2_per_mol_of_atoms": 0.81, "density_g_per_cm3": 10.39, "volume_Å3_per_atom": 17.61, "magnetic_order": "none", "dimensions_of_bonding": 3, "is_polar": false, "nearest_neighbours_Å": {"Pd–Ga": 2.7, "Pd–Pd": 2.7, "La–Pd": 2.96}, "neighbours": {"La1 and La2": "12 Pd at 2.96 to 2.99 Å [cuboctahedron]", "Pd1, Pd3 and Pd4": "4 La at 2.96 to 2.99 Å and 8 Pd at 2.96 to 2.98 Å [cuboctahedron]", "Pd2": "8 Pd at 2.70 Å and 4 Ga at 2.96 Å [cuboctahedron]", "Pd5": "8 Pd (2 at 2.70, 4 at 2.96 and 2 at 2.98 Å), 2 Ga at 2.70 Å and 2 La at 2.97 Å", "Ga": "12 Pd (8 at 2.70 and 4 at 2.96 Å) [cuboctahedron]"}, "shortest_distances_of_other_pairs_Å": {"La–Ga": 3.82}, "lowest_mixture_of_other_formulas": [{"formula": "La8Pd24Ga", "space_group": "Pm-3m", "share_of_atoms": 0.573, "formation_energy_eV_per_atom": -0.86, "structure_is_by_analogy": true}, {"formula": "LaPd5", "space_group": "P6/mmm", "share_of_atoms": 0.292, "formation_energy_eV_per_atom": -0.594, "structure_is_from": "the Materials Project"}, {"formula": "Pd2Ga", "space_group": "Pnma", "share_of_atoms": 0.135, "formation_energy_eV_per_atom": -0.645, "structure_is_from": "the Materials Project"}], "energy_above_that_mixture_meV_per_atom": 34}, "structure": {"cell": {"a": 4.183, "c": 16.107}, "sites": [["La", "1a", 0, 0, 0], ["La", "2g", 0, 0, 0.2629], ["Pd", "1c", 0.5, 0.5, 0], ["Pd", "1d", 0.5, 0.5, 0.5], ["Pd", "2h", 0.5, 0.5, 0.2624], ["Pd", "4i", 0, 0.5, 0.1306], ["Pd", "4i", 0, 0.5, 0.3942], ["Ga", "1b", 0, 0, 0.5]], "relaxed_in": "r²SCAN", "before_relaxation": {"source": "a calculated one from the Alexandria database", "space_group": "P4/mmm", "cell": {"a": 4.205, "c": 16.268}, "sites": [["La", "1a", 0, 0, 0], ["La", "2g", 0, 0, 0.2616], ["Pd", "1c", 0.5, 0.5, 0], ["Pd", "1d", 0.5, 0.5, 0.5], ["Pd", "2h", 0.5, 0.5, 0.2617], ["Pd", "4i", 0, 0.5, 0.1304], ["Pd", "4i", 0, 0.5, 0.3929], ["Ga", "1b", 0, 0, 0.5]]}}, "notes_on_the_results": {"notes": ["The relaxed crystal is itself among the listed phases, one from Alexandria.", "No lower state came from starting with parallel spins."]}, "run_times": {"relaxation_and_ground_state": ["The learned potential PET-MAD, first guess at the structure, which DFT may not use (16 atoms): 12 s on 4 vCPUs (Intel Xeon).", "r²SCAN single point, 5 runs (16 atoms): from 23 s (32 k-points, spin-polarised) to 61 s (324 k-points) on 4 vCPUs (Intel Xeon), summing to 3.5 min.", "r²SCAN relaxation (16 atoms, 243 k-points, 5 steps): 16 s on 16 vCPUs (AMD EPYC).", "r²SCAN single point with band energies (16 atoms, 196 k-points, bands at 102 k-points): 28 s on 16 vCPUs (Intel Xeon).", "Together these used 27 vCPU-minutes."]}}